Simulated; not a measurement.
{"formula": "La6P3TeSe2", "space_group": "C2/m", "property": "electric field gradients and quadrupole couplings", "method": {"name": "r²SCAN+rVV10", "program": "dft", "known_error": "In our tests on 74 crystals, 83 quadrupole couplings of various elements lay typically 10% from the measured ones, and within 25% four times in five, though small ones can be far off."}, "notes": ["The gradients are for atoms at rest. Vzz is the tensor's principal value of largest size. A coupling is the size of eQVzz/h, for the isotope's tabulated quadrupole moment Q (Stone, IAEA, INDC(NDS)-0833, 2021). A site's number counts its element's sites in the structure's order.", "Spin–orbit coupling is left out, which can move the gradients at and beside Te. In our tests it moved some heavy elements' by next to nothing, and Bi's in Bi₂Se₃ by over half."], "caution": "Some of these results are doubtful; see the notes after them.", "structure": {"cell": {"a": 18.98, "b": 4.301, "c": 8.736, "beta": 104.36}, "sites": [["La", "4i", 0.163, 0, 0.092], ["La", "4i", 0.1743, 0, 0.5761], ["La", "4i", 0.4968, 0, 0.7702], ["P", "2a", 0, 0, 0], ["P", "4i", 0.3342, 0, 0.6681], ["Te", "2c", 0, 0, 0.5], ["Se", "4i", 0.3324, 0, 0.1659]], "relaxed_in": "r²SCAN+rVV10", "starting_structure": "a calculated one from the Alexandria database"}, "values": {"sites": {"La1": {"Vzz_1e21_V_per_m2": 0.29, "asymmetry": 0.47, "Vzz_axis": "at 46° to its shortest bond (to P)", "isotope": "139La", "quadrupole_coupling_size_MHz": 1.43, "highest_NQR_line_MHz": 0.299}, "La2": {"Vzz_1e21_V_per_m2": -2.27, "asymmetry": 0.09, "Vzz_axis": "along its bonds to P and Te", "isotope": "139La", "quadrupole_coupling_size_MHz": 11.3, "highest_NQR_line_MHz": 2.42}, "La3": {"Vzz_1e21_V_per_m2": 2.42, "asymmetry": 0.25, "Vzz_axis": "along its bonds to P and Se", "isotope": "139La", "quadrupole_coupling_size_MHz": 12.0, "highest_NQR_line_MHz": 2.57}, "P1": {"Vzz_1e21_V_per_m2": 0.84, "asymmetry": 0.43}, "P2": {"Vzz_1e21_V_per_m2": 0.52, "asymmetry": 0.87}, "Te": {"Vzz_1e21_V_per_m2": 0.98, "asymmetry": 0.99}, "Se": {"Vzz_1e21_V_per_m2": -0.22, "asymmetry": 0.79}}}, "ground_state": {"method": "r²SCAN+rVV10", "program": "dft", "energy_above_hull_meV_per_atom": 11, "magnetic_order": "none"}, "notes_on_the_results": {"notes": ["At La1, a coarser mesh of k-points changes the gradient by 6%.", "At P1, P2, Te and Se, a coarser mesh of k-points may change the gradient by up to a quarter, or by 0.04 × 10²¹ V/m² where it is small.", "Where the asymmetry is near 1, Vzz's sign and axis say little."]}, "run_times": {"this_property": ["r²SCAN+rVV10 single point with electric field gradients, 2 runs (12 atoms): 20 s (288 k-points) and 40 s (600 k-points) on 16 vCPUs (AMD EPYC)."]}}